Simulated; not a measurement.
{"formula": "CaNiAl9", "space_group": "P6_3/mmc", "property": "surface energy and work function", "of": {"face": "(1 0 -1 0)", "terminations": ["2 Ca, with Al at 0.30 Å beneath it as cut", "Al, with 4 Al at 1.06 Å beneath it as cut"]}, "method": {"name": "r²SCAN on a slab", "program": "dft", "known_error": "In our r²SCAN tests, work functions were 0.2 eV too low on average and up to 0.7 (37 faces of 16 crystals), and five elements' mean surface energies within 21% of measurement; compounds' are untested."}, "notes": ["The slab has no spin, so any moment that Ni would take up at the face is left out.", "The surface stress is rough: in our test on one face of a metal, it went from 0.8 to 1.9 N/m with the mesh and the thickness.", "The cut breaks 30.3 Ca–Al (3.29 to 3.77 Å), 20.2 Al–Al (2.73 to 2.85 Å) and 3.4 Ni–Al (2.47 Å) bonds per nm², for the two new faces together.", "The slab's two sides differ, so its energy and stress are their means, and any pair of numbers is in the order of the terminations.", "The slab is bare and stoichiometric. A learned potential (PET-OMat) chose its cut and starting positions, from which r²SCAN relaxed it, with its middle held. A reconstruction may have been missed, and no other thickness was tried."], "structure": {"cell": {"a": 7.516, "c": 7.907}, "sites": [["Ca", "2b", 0, 0, 0.25], ["Ni", "2c", "1/3", "2/3", 0.25], ["Al", "6h", 0.5229, 0.0458, 0.25], ["Al", "12k", 0.2088, 0.4176, 0.0163]], "relaxed_in": "r²SCAN", "starting_structure": "a calculated one from the Materials Project", "slab": {"atoms": 44, "thickness_A": 13.0, "surface_cell": {"a": 7.52, "b": 7.91, "gamma": 90.0}}}, "values": {"mean_surface_energy_J_per_m2": 1.03, "work_function_eV": [3.01, 3.88], "mean_tensile_surface_stress_averaged_over_directions_N_per_m": -0.3, "outer_atoms_move_out_from_slab_middle_A": [{"Ca": -0.44}, {"Al": -0.7}]}, "ground_state": {"method": "r²SCAN", "program": "dft", "energy_above_hull_meV_per_atom": 2, "magnetic_order": "none"}, "notes_on_the_results": {"notes": ["Another cut of this face gives 1.02 J/m²."]}, "run_times": {"this_property": ["The learned potential PET-OMat, first guess at the structure, which DFT may not use (22 atoms): 9 s on 4 vCPUs (AMD EPYC).", "The learned potential PET-OMat, screening and relaxations of candidate slabs, 3 runs (at most 112 atoms): from 2.3 min (1 face) to 9.2 min (12 faces) on 16 vCPUs (AMD EPYC), summing to 15 min.", "r²SCAN relaxation in a fixed cell, 4 runs (25 k-points, cell with vacuum, 5 steps): from 31 s (44 atoms) to 44 s (66 atoms) on 16 vCPUs (AMD EPYC), summing to 2.4 min.", "r²SCAN single point, 7 runs: from 13 s (22 atoms, 576 k-points) to 64 s (66 atoms, 64 k-points, cell with vacuum) on 16 vCPUs (AMD EPYC), summing to 4.6 min.", "Together these used 5.8 vCPU-hours.", "These runs were for 4 cuts of its faces together."]}}